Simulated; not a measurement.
{"property": "core-level binding energies and their shifts (XPS)", "surface": "bare Si₀.₅Ge₀.₅(100), with buckled dimers (p(2×2))", "species": "O3 (ozone), adsorbed whole. 1 of its O is bonded to 1 Si of the surface; 1 of its O is bonded to 1 Ge of the surface.", "structure_from": "r²SCAN+rVV10 in our DFT code relaxed it, after a search with a learned potential. It's the lowest structure found in which the adsorbate stays whole, but the search also met a lower product of a reaction. In that functional it lies at -4.51 eV from the clean slab and the free adsorbate.", "series": ["Core levels after adsorption of oxidants on bare Si₀.₅Ge₀.₅(100), with buckled dimers (p(2×2)), changing the oxidant", "Core levels after adsorption of O3 on the bare (100) faces of group IV, changing the crystal", "Core levels after adsorption of O3 on Si₀.₅Ge₀.₅(100), changing how the surface is ended"], "slab": "The slab was cut from the bulk crystal, with 7 atomic layers and an H-capped back. The lowest 2 layers and their H are held. Here its cell has 28 Si, 28 Ge, 16 H and 3 O in all, on 1.22 nm², which makes 0.82 of the added species per nm². The alloy is one random arrangement, with each layer half Ge and every dimer Si–Ge, whereas Ge gathers at a real face.", "definition": "A binding energy is the energy that takes one electron out of that atom's core shell, with the other electrons relaxed and the nuclei held, as in the main line of an X-ray photoelectron spectrum (XPS). It counts from the clean face's vacuum level, with the substrate's own lines held where they are on the clean face, as spectra are aligned in practice. A measured spectrum counts from the sample's Fermi level, and so lies several eV lower, so it's the distances between the lines here, the substrate's included, that compare with one. A shift is this line less the other, so that a positive one is a higher binding energy. Its initial-state part is the change in the depth of the shell's Kohn–Sham level without a hole, and its final-state part is the rest, which is negative where the hole is better screened. Satellites, multiplets and vibrations are left out.", "method": "Plane-wave PAW DFT in VASP 6.6.1, in r²SCAN, HSE06 and PBEsol, all on that one structure, with a cutoff of 450 eV, real-space projectors, Gaussian smearing of 0.05 eV, a shifted 2×2 mesh, and the Coulomb kernel cut off across the vacuum. The PAW files are Si_GW, Ge_d, H and O. Each energy is the difference of two self-consistent total energies, with and without the hole (ΔSCF). The hole is spherical and has no spin, and the rest of the core is frozen. The runs have no spin. The electron leaves the slab. Our own classical correction turns the thin slab, with a hole in every cell, into a thick solid with one hole. It treats the hole as a charge in a layered dielectric (after Komsa and Pasquarello, Phys. Rev. Lett. 110, 095505, 2013), whose permittivity is the slab's own answer to a field in r²SCAN. With a hole the bands' fillings are held, with few or no empty bands, so VASP's warnings of too few bands and of their order are expected. The energy is minimised until a step gains under 3 meV, or for at most 16 steps (twice, if those still gain over 30), in PBEsol from the ground state's orbitals, and then in each other functional from the last one's. That aims at the state which grows out of the ground state, though where the hole pulls an empty level down, electrons can drift into it. Ge's 3d shell is in the valence, so a hole in its 3p shell stands in for one in 3d. HSE06 took one point of that mesh, plus r²SCAN's change from there to the whole mesh. Charges are Bader's, from critic2, and count the hole's own. They're only a rough guide to a shift, since a hole makes its atom's basin swell, and the border between two atoms of one element moves easily. So a species' gain of Bader electrons overstates what the hole draws from the slab, most of all where its atom is bonded to the surface. A bond here is a distance within about 0.4 Å of the sum of two covalent radii.", "scale": "The calculation gives only differences, so each functional is made to match one measured line of each element, which no shift depends on: O 1s at 539.9 eV in H2O gas (as given by Ozaki et al., 2016); Si 2p3/2 at 107.1 eV in SiH4 gas (our estimate from the 107.3 eV that Ozaki et al., 2016 give for Si 2p, which we take for the doublet's centre); Ge 3d5/2 at 36.85 eV in GeH4 gas (our estimate from the unresolved doublet's 36.9 eV in Perry and Jolly, 1973, on a later calibration).", "known_errors": "Our lab check was on bare and ended faces of Si, Ge, diamond and SiC, small organic molecules on Si and Ge, and bare III–V faces. r²SCAN missed 31 measured shifts between two lines of one element in one sample by 0.12 eV on average, or 25% of their mean size (HSE06 by 0.12 eV and PBEsol by 0.14 eV), and by 0.6 at most, and had the right sign in 24 of the 25 of 0.2 eV or more. It missed 6 distances between lines of unlike elements by 0.17 eV on average, or 0.06% (HSE06 by 0.16 eV and PBEsol by 0.24 eV), and by 0.3 at most. In a change of those from one species or surface to another it missed by 0.23 eV, or 25% of the changes' mean size. That met our own marks. On the molecules by which we chose the PAW files, r²SCAN's shifts differed on average from those of all-electron PySCF, whose whole core relaxes, by 0.03 eV for O (2%; 8 molecules; 0.05 eV in the final-state part alone), 0.18 eV for Si (7%; 6 molecules; 0.11 eV in the final-state part alone) and 0.04 eV for Ge (1%; 5 molecules; 0.10 eV in the final-state part alone). In tests on a few insulators and semiconductors, a line moved by 0.03 eV on average and 0.16 at most with the holes twice as far apart, at the same coverage (21 holes, in PBEsol); by 0.03 eV on average and 0.10 at most with a thicker slab (9 holes, in PBEsol); by 0.01 eV on average and 0.08 at most with a finer k-mesh (15 holes, in PBEsol); by 0.03 eV on average and 0.13 at most with a cutoff of 600 eV and exact projectors (9 holes, in r²SCAN). Between our thin slabs of one compound, the distance of the substrate's own lines from each other varies by up to about 0.4 eV (0.7 in SrTiO₃). No shift of a surface species from a free molecule was checked against measurements, and such a one also has the error of the face's vacuum level. The lines are for this coverage, and include the field of the species in the other cells. In three PBEsol tests outside metals, a quarter of the coverage moved a line by 0.14 to 0.37 eV, or 14 to 27% of the species' change to the vacuum level. A line also depends on its structure: bonds 0.02 Å shorter moved one molecule's Hf 4f by 0.22 eV.", "substrate": {"about": "Its own lines are of a hole on one atom near the clean slab's middle, which is only 4 Å under its outermost atoms, moved by their initial-state shifts to the mean of that element's atoms there.", "binding_energy_eV": {"Si 2p3/2": {"r²SCAN": 104.21, "HSE06": 104.23, "PBEsol": 104.29}, "Ge 3d5/2": {"r²SCAN": 33.92, "HSE06": 33.94, "PBEsol": 33.93}}, "standard_deviation_of_those_atoms'_levels_in_r²SCAN_eV": {"Si": 0.13, "Ge": 0.08}, "electronic_permittivity_in_the_slab's_middle_in_r²SCAN": 13.7, "change_of_the_vacuum_level_from_the_clean_face's_in_r²SCAN_eV": 0.52}, "lines": [{"line": "O 1s", "atom": "O1", "which_is": "O in O3, bonded to O, and to Si of the surface", "atoms_like_it_with_itself": 1, "bond_lengths_ang": {"O": [1.53], "surface Si": [1.69]}, "height_over_the_clean_face's_outermost_heavy_atom_ang": 1.1, "doubt": "Its energy was slow to settle, probably as electrons drifted into a level that the hole pulls down. So every functional's value may include some or all of that transfer, and a measured line may be split, or lie higher. ", "binding_energy_eV": {"r²SCAN": 536.06, "HSE06": 536.17, "PBEsol": 536.07}, "shifts": [{"from": "free O3's O bonded to O", "eV": {"r²SCAN": -5.69, "HSE06": -5.59, "PBEsol": -5.71}, "initial-state_part_in_r²SCAN_eV": -1.89, "final-state_part_in_r²SCAN_eV": -3.8}], "in_r²SCAN": {"bader_charge_without_and_with_the_hole_e": [-0.85, -0.56], "species'_gain_of_bader_electrons_with_the_hole": 0.48, "correction_for_the_hole's_images_already_included_eV": 2.33}}, {"line": "O 1s", "atom": "O2", "which_is": "O in O3, bonded to O, and to Ge of the surface", "atoms_like_it_with_itself": 1, "bond_lengths_ang": {"O": [1.4], "surface Ge": [1.87]}, "height_over_the_clean_face's_outermost_heavy_atom_ang": 1.3, "doubt": "Its energy was slow to settle, probably as electrons drifted into a level that the hole pulls down. So every functional's value may include some or all of that transfer, and a measured line may be split, or lie higher. ", "binding_energy_eV": {"r²SCAN": 536.71, "HSE06": 536.71, "PBEsol": 536.76}, "shifts": [{"from": "free O3's O bonded to O", "eV": {"r²SCAN": -5.04, "HSE06": -5.05, "PBEsol": -5.02}, "initial-state_part_in_r²SCAN_eV": -1.44, "final-state_part_in_r²SCAN_eV": -3.6}], "in_r²SCAN": {"bader_charge_without_and_with_the_hole_e": [-0.53, -0.32], "species'_gain_of_bader_electrons_with_the_hole": 0.48, "correction_for_the_hole's_images_already_included_eV": 2.38}}, {"line": "O 1s", "atom": "O3", "which_is": "O in O3, bonded to 2 O", "atoms_like_it_with_itself": 1, "bond_lengths_ang": {"O": [1.4, 1.53]}, "height_over_the_clean_face's_outermost_heavy_atom_ang": 1.6, "doubt": "Its energy was slow to settle, probably as electrons drifted into a level that the hole pulls down. So every functional's value may include some or all of that transfer, and a measured line may be split, or lie higher. ", "binding_energy_eV": {"r²SCAN": 537.86, "HSE06": 538.07, "PBEsol": 537.87}, "shifts": [{"from": "free O3's O bonded to 2 O", "eV": {"r²SCAN": -9.44, "HSE06": -9.46, "PBEsol": -9.38}, "initial-state_part_in_r²SCAN_eV": -4.96, "final-state_part_in_r²SCAN_eV": -4.48}], "in_r²SCAN": {"bader_charge_without_and_with_the_hole_e": [-0.06, -0.03], "species'_gain_of_bader_electrons_with_the_hole": 0.65, "correction_for_the_hole's_images_already_included_eV": 2.32}}, {"line": "Si 2p3/2", "atom": "Si4", "which_is": "surface Si bonded to Si and 2 Ge, and to O of the species", "atoms_like_it_with_itself": 1, "bond_lengths_ang": {"Si": [2.36], "Ge": [2.4, 2.42], "species O": [1.69]}, "height_over_the_clean_face's_outermost_heavy_atom_ang": -0.5, "binding_energy_eV": {"r²SCAN": 104.6, "HSE06": 104.64, "PBEsol": 104.63}, "shifts": [{"from": "the substrate's own line", "eV": {"r²SCAN": 0.39, "HSE06": 0.42, "PBEsol": 0.34}, "initial-state_part_in_r²SCAN_eV": 0.11, "final-state_part_in_r²SCAN_eV": 0.28}], "in_r²SCAN": {"bader_charge_without_and_with_the_hole_e": [0.94, 0.15], "correction_for_the_hole's_images_already_included_eV": 2.2}}, {"line": "Ge 3d5/2", "atom": "Ge5", "which_is": "surface Ge bonded to Si and 2 Ge, and to O of the species", "atoms_like_it_with_itself": 1, "bond_lengths_ang": {"Si": [2.42], "Ge": [2.44, 2.44], "species O": [1.87]}, "height_over_the_clean_face's_outermost_heavy_atom_ang": -0.6, "binding_energy_eV": {"r²SCAN": 34.38, "HSE06": 34.45, "PBEsol": 34.35}, "shifts": [{"from": "the substrate's own line", "eV": {"r²SCAN": 0.46, "HSE06": 0.51, "PBEsol": 0.42}, "initial-state_part_in_r²SCAN_eV": 0.31, "final-state_part_in_r²SCAN_eV": 0.15}], "in_r²SCAN": {"bader_charge_without_and_with_the_hole_e": [0.43, 0.12], "correction_for_the_hole's_images_already_included_eV": 2.2}}], "agreement_of_the_functionals": {"shifts_whose_sign_they_agree_on": 5, "shifts_whose_sign_they_disagree_on": 0, "their_mean_span": "0.08 eV, or 2% of the shifts' mean size"}, "clean_face's_top_atoms'_binding_energies_in_r²SCAN_eV": ["Ge bonded to Si and 2 Ge, 0.0 Å deep: 33.40", "Si bonded to 3 Ge, 0.9 Å deep: 104.36", "Ge bonded to 2 Si and Ge, 0.0 Å deep: 33.38", "Ge bonded to 3 Si, 0.1 Å deep: 33.32", "Si bonded to Si and 2 Ge, 0.9 Å deep: 104.31", "Si bonded to 2 Si and Ge, 0.9 Å deep: 104.28", "Ge bonded to Si and 3 Ge, 1.5 Å deep: 33.81", "Si bonded to Si and 3 Ge, 1.6 Å deep: 104.17"], "structure": {"about": "In Å, with z along the outward normal. The atoms with lines are numbered, and the rest of the species and the slab's nearest atoms follow.", "cell_ang": [[11.067, 0.0, 0.0], [0.0, 11.067, 0.0], [0.0, 0.0, 22.0]], "atoms": ["O1 0.00 0.00 0.00", "O2 1.68 -1.68 0.15", "O3 0.35 -1.40 0.50", "Si4 -0.10 -0.14 -1.68", "Ge5 1.64 -1.82 -1.72", "Si 0.94 1.67 -2.79", "Ge -1.98 -1.26 -2.66", "Ge 0.78 -3.87 -2.72", "Ge 3.63 -0.99 -2.86", "Si 2.15 0.32 -4.31", "Ge -0.60 -2.47 -4.29"]}, "run_times": ["the ground state of a slab in VASP, in PBEsol and then r²SCAN, with its answer to a field (75 atoms): 590 s on 16 vCPUs (Intel Xeon).", "the ground state of a slab in VASP, in PBEsol and then r²SCAN and then HSE06 (75 atoms): 1,553 s on 16 vCPUs (Intel Xeon).", "a core hole of a slab in VASP, in PBEsol and then r²SCAN, 5 runs (75 atoms): 307 to 620 s each on 16 vCPUs (AMD EPYC, Intel Xeon).", "a core hole of a slab in VASP, in PBEsol and then r²SCAN and then HSE06, 5 runs (75 atoms): 780 to 1,006 s each on 16 vCPUs (AMD EPYC, Intel Xeon)."]}